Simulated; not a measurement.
{"formula": "Ag14Mg2Te9", "space_group": "P-1", "property": "refractive index and optical absorption", "method": {"name": "r²SCAN+rVV10 by independent particles, moved to HSE06's gap, without excitons, local fields, phonons or spin–orbit coupling", "program": "dft", "known_error": "In our tests on 54 crystals with direct gaps over 1.2 eV, it missed the refractive index measured below the gap by 3% on average, while Abbe numbers were about a quarter too high, and absorption near the edge was often only half the measured."}, "notes": ["The onsets share the error of HSE06's gap. In our tests on 80 compounds of Cu or Ag, HSE06 missed the measured gap by 0.35 eV on average, and was usually too narrow.", "The remaining notes are on the crystal's structure and ground state.", "The ground state's band edges weren't searched for again with spin–orbit coupling, so its gap with that may be too wide. The ground state's two gaps alone don't show whether spin–orbit coupling has inverted the bands.", "r²SCAN+rVV10 puts Cu's and Ag's filled d levels too high, so such a compound's gap is typically 0.6 to 1.1 eV too narrow, and can close.", "With spin–orbit coupling a gap in r²SCAN+rVV10 is usually too narrow, unless the bands are inverted, so it needn't be nearer the real one than the gap without."], "caution": "Some of these results are doubtful; see the notes after them.", "structure": {"cell": {"a": 7.959, "b": 8.086, "c": 11.23, "alpha": 89.65, "beta": 89.21, "gamma": 61.43}, "sites": [["Ag", "2i", 0.0169, 0.2766, 0.3841], ["Ag", "2i", 0.0505, 0.6649, 0.1112], ["Ag", "2i", 0.0839, 0.9419, 0.2576], ["Ag", "2i", 0.2272, 0.0153, 0.5729], ["Ag", "2i", 0.3468, 0.988, 0.0849], ["Ag", "2i", 0.3544, 0.6693, 0.9508], ["Ag", "2i", 0.3961, 0.6698, 0.4312], ["Mg", "2i", 0.2867, 0.3515, 0.7401], ["Te", "1a", 0, 0, 0], ["Te", "2i", 0.054, 0.6236, 0.3571], ["Te", "2i", 0.2999, 0.3351, 0.9889], ["Te", "2i", 0.3353, 0.6706, 0.6913], ["Te", "2i", 0.3991, 0.9958, 0.3348]], "relaxed_in": "r²SCAN+rVV10", "starting_structure": "a calculated one from the Alexandria database"}, "values": {"refractive_index_at_long_wavelengths": 3.34, "electronic_permittivity": 11.1, "refractive_index_at_589_nm": 3.77, "refractive_index_at_589_nm_by_polarisation": {"at 36° from c": 3.46, "at 22° from a": 3.7, "at 55° from c": 4.13}, "birefringence_at_long_wavelengths": 0.202, "birefringence_at_589_nm": 0.673, "abbe_number": null, "onset_of_direct_absorption_at_1_per_μm_eV": 0.7, "onset_above_band_gap_eV": 0.04, "onset_of_direct_absorption_at_10_per_μm_eV": 1.92, "direct_absorption_at_589_nm_per_μm": 15, "efficiency_of_an_ideal_solar_cell_0.5_μm_thick_by_direct_absorption_percent": 20.3}, "ground_state": {"method": "r²SCAN+rVV10", "program": "dft", "energy_above_hull_meV_per_atom": 56, "magnetic_order": "none"}, "notes_on_the_results": {"notes": ["Every transition is moved up by 0.40 eV, which makes the least direct gap 0.65 eV, as in HSE06. That is also its band gap.", "The transition across r²SCAN+rVV10's least direct gap, at Γ, is allowed: its Kane energy 2|p|²/m is 4.69 eV, as a mean over polarisations. That is summed over the 2 transitions within about 0.03 eV of the lowest.", "Some polarisation reaches 1 per μm at 0.66 eV, and at 1.07 eV all of them do, a spread of 0.40 eV. The first polarisation lies at 54° from b and the last at 38° from c, 88° apart.", "Up to 8 eV, the mean ε₂, smoothed by 0.1 eV, has a peak of 13 at 4.2 eV.", "Light of 589 nm lies above the direct gap, so the index there is the real part of a complex one, which we haven't tested and which can change fast with the wavelength. The mean index doesn't rise from 656 nm to 486, where it is 3.75 and 3.62, so it has no Abbe number.", "Sunlight (AM1.5G) offers 61.1 mA/cm² above the band gap of 0.65 eV, of which a film 500 nm thick on a mirror, with no reflection at its front, absorbs 58.4. With only the radiative loss of a perfect absorber with that gap, a film's efficiency would be 20.3%. That is as uncertain as the absorption near the edge.", "The shift exceeds the gap that it corrects, so the strength of the absorption near the edge is uncertain. If p, d or f levels of Te form a band edge, spin–orbit coupling mixes them, which can shrink the spread between polarisations.", "Spin–orbit coupling, which is left out, narrows the least direct gap by 0.21 eV, and may move the onsets by as much. A solar cell's efficiency could be far from this one."]}, "run_times": {"this_property": ["HSE06 single point with band energies, 2 runs (25 atoms, 18 k-points): 61 s (bands at 8 k-points) and 1.8 min (bands at 2 k-points) on 32 vCPUs (Intel Xeon).", "HSE06 single point (25 atoms, 18 k-points): 62 s on 32 vCPUs (Intel Xeon).", "r²SCAN+rVV10 single point with independent-particle optics (25 atoms, 75 k-points, 330 bands, k·p interpolation between the k-points): 2.8 min on 16 vCPUs (Intel Xeon).", "r²SCAN+rVV10 single point with independent-particle optics (25 atoms, 75 k-points, 1 k-point for the optics, 32 empty bands): 93 s on 16 vCPUs (Intel Xeon).", "Together these used 3.2 vCPU-hours."]}}